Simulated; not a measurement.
{"formula": "ZnS", "space_group": "P6_3mc", "property": "effective masses", "method": {"name": "r²SCAN without spin–orbit coupling or phonons, as the bare bands' conductivity masses, averaged over each edge's carriers at 300 K", "program": "The DFT code and BoltzTraP2 26.3.1", "known_error": "In our tests against HSE06 with spin–orbit coupling, r²SCAN's mean masses were 8% off for the electrons of 12 semiconductors and 13% off for the holes of nine, which were mostly too light."}, "notes": ["A carrier's mass is the harmonic mean over directions.", "The distance to the next band is the least at one k-point, among the states within 0.1 eV of the edge.", "Spin–orbit coupling splits a degenerate valence top, and can make the holes' density-of-states mass lighter.", "The remaining notes are on the crystal's structure and ground state.", "The gap in r²SCAN is typically 20 to 30% too narrow, by our tests."], "structure": {"cell": {"a": 3.806, "c": 6.245}, "sites": [["Zn", "2b", "1/3", "2/3", 0], ["S", "2b", "1/3", "2/3", 0.3743]], "relaxed_in": "r²SCAN", "starting_structure": "a measured one from the Crystallography Open Database"}, "values": {"electron_mass_mₑ": 0.21, "electron_masses_by_direction_mₑ": {"in the ab plane": 0.22, "along c": 0.19}, "electron_density_of_states_mass_mₑ": 0.2, "effective_density_of_conduction_states_at_300_K_per_cm3": 2.3e+18, "conduction_bottom_at": "Γ", "distance_to_the_next_conduction_band_eV": 0.74, "hole_mass_mₑ": 1.1, "hole_masses_by_direction_mₑ": {"in the ab plane": 0.96, "along c": 1.5}, "hole_density_of_states_mass_mₑ": 1.7, "effective_density_of_valence_states_at_300_K_per_cm3": 5.7e+19, "valence_top_at": "Γ", "distance_to_the_next_valence_band_eV": 0.0}, "measured": ["The measured electron mass is 0.28 mₑ, along the c axis (quoted by Karazhanov et al., arXiv:cond-mat/0608107, 2006).", "The measured hole mass is 1.4 mₑ, along c, for the top (A) valence band (quoted by Karazhanov et al., arXiv:cond-mat/0608107, 2006).", "The measured hole mass is 0.49 mₑ, in the basal plane, for the top (A) valence band (quoted by Karazhanov et al., arXiv:cond-mat/0608107, 2006).", "Measured: electron mass 0.28 m_e (experimental value quoted from Madelung's 1992 compilation).", "Measured: hole mass 0.49 m_e (in the basal plane, top).", "Measured: hole mass 1.4 m_e (along c, top)."], "ground_state": {"method": "r²SCAN", "program": "dft", "energy_above_hull_meV_per_atom": 0, "magnetic_order": "none"}, "notes_on_the_results": {"notes": ["Two bands meet at the valence top."]}, "run_times": {"this_property": ["r²SCAN single point with band energies, 6 runs (4 atoms, 144 k-points): from 5 s (bands at 51 k-points) to 16 s (bands at 320 k-points) on 4 vCPUs, summing to 55 s.", "BoltzTraP2, band interpolation and Boltzmann transport (4 atoms, 5 bands, 195 irreducible k-points): 37 s on 4 vCPUs (Intel Xeon).", "Together these used 6.1 vCPU-minutes."]}}